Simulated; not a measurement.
{"step": "OH* → H* + O*", "covered_by": "O*, 8 in the cell, or 7.9 a nm²", "face": "Rh(111)", "about": "Part of a network of reactions for the thermal atomic layer deposition of Rh on itself. The slab was cut from the crystal at rev-vdW-DF2's lattice (a = 3.811 Å), and is 6.6 Å thick, with its lowest 50% of atoms held. In rev-vdW-DF2's tests of this slab with Cl, CO and an adatom, a finer k-mesh than the energies' moved an energy of adsorption by up to 0.01 eV (0.6%), a wider cell (where the site was the same) by 0.04 eV (2.1%), and more held layers by 0.06 eV (3.0%), where the percentages are of those energies' mean size. The clean slab has no moment in rev-vdW-DF2, but r²SCAN+rVV10 has a magnetic state that is 3 meV an atom lower, which isn't used.", "method": "Plane-wave PAW DFT in our DFT code. rev-vdW-DF2 made the structures and vibrations, from starts that learned potentials proposed, and r²SCAN+rVV10, optB88-vdW and RPBE are single points on those structures. optB88-vdW is close kin to rev-vdW-DF2, so their agreement shows little. RPBE has no dispersion, so it binds large fragments too weakly, to the slab and to each other. A star marks what is adsorbed. Energies are electronic, with no zero-point energy unless they say so. PET-MAD ran with D3 dispersion. The slab is Rh64, with its lowest 32 atoms held, in a cell of 1.01 nm² by 22.5 Å, with a dipole correction. Its k-mesh is 2×2 shifted for structures and 3×3 shifted for energies, which are extrapolated from a Gaussian smearing of 0.2 eV. Each energy had a search for lower electronic states. rev-vdW-DF2's also tested for a magnet, and the other methods have spin only where it found one. In a bond or a structure the slab's atoms are marked (s) and the layer's (l), and z is from the slab's highest atom under the layer alone. Atoms count as bonded within 1.22 times the sum of their covalent radii plus 0.1 Å, and hollows of different stacking aren't told apart. Wavenumbers are with the slab held still, so by the reduced mass the stretch of a bond to one of its atoms is too low, by up to about half where that atom is much the lighter. The layer is held still too, so the stretch of a heavy atom's bond to one of its light atoms can be several times too low. The layer's copies are spectators, and whatever the equation names is added to them. Every structure has that same count, which stay whole on the slab but are arranged anew, and its energy is taken against the layer alone, as its own search arranged it, which needn't be the lowest way. What is added can squeeze the spectators into the rest of a small cell, which can cost more than on a wide face at this coverage. Only a metal atom that is added, bare or in a complex, may bond to spectators, and not if one of its ligands is their like. Any other bond to one counts as another species, and so as another step. Whether such a layer would form, or last at a process's temperature, isn't tested here. Each reactant and product is at its lowest found, in a cell of its own with the whole layer.", "the_layer_alone_in_rev-vdW-DF2": {"copies_by_their_bonds": {"O to 3 Rh": 8}}, "search": "The learned potential PET-MAD began 18 scans and 40 guesses with the bonds half made, tried tops in 112 further arrangements of the spectators, and refined the lowest. DFT tried 3 of its lowest paths, and a lower one may exist. Moves between sites, of the spectators too, are taken to be faster than the step.", "known_errors": ["Against 15 barriers of small molecules on Ru, Rh, Ir and NiAl, derived from measurements (three are those of functionals that match molecular beams, one of them RPBE), the mean absolute error was 0.41 eV (46% of the mean size) in rev-vdW-DF2, 0.50 (55%) in r²SCAN+rVV10, 0.35 (39%) in optB88-vdW and 0.16 (18%) in RPBE. On average rev-vdW-DF2 put the 7 from the gas 0.56 eV (77%) too low, the 5 splittings on the surface 0.29 eV (31%) too low and the 3 recombinations 0.28 eV (22%) too high. In rev-vdW-DF2, 29 differences between them of over 0.2 eV (0.87 on average) were 58% off, and 86% had the right sign. So rev-vdW-DF2 missed our pass mark (0.2 eV and 25%, with differences under 50% off and 85% right in sign). RPBE met it. Trends between faces are barely tested. No measured case had a halogen, a precursor or a large ligand, or was on Mo or a silicide.", "That check is of clean faces. Among spectators only two values were checked, water's binding among O on Ru and CO's barrier to burning among O on Rh (with 0.44 of a layer, against the measured 0.5), and the mean absolute error was 0.18 eV (20% of the mean size) in rev-vdW-DF2, 0.33 (37%) in r²SCAN+rVV10, 0.18 (21%) in optB88-vdW and 0.27 (30%) in RPBE. These are too few for a pass.", "A lower arrangement may exist. A fragment that is no step's reactant has seldom had such a start.", "Of 161 random states and tops on covered faces, a search twice as long from another seed found one lower by over 0.1 eV for 29 (18%), by 1.12 eV at most, and only a higher one for 25. It found one for 1 of the 2 that had none.", "In 14 random cases with no spin in the narrower cells, VASP's r²SCAN+rVV10 gave the saddles' heights over their two ends within 0.008 eV of this program's on average (1.0% of their mean size), and 0.04 eV at worst."], "outcome": "The top is a saddle that was converged on DFT's forces, with a negative curvature along its mode. DFT relaxations from its two sides gave the structures before and after it. Those could stop at 0.05 eV/Å, so either may be a shelf and no true minimum.", "top_above_the_reactants_eV": {"covered": {"rev-vdW-DF2": 1.44, "r²SCAN+rVV10": 1.52, "optB88-vdW": 1.52, "RPBE": 1.55, "range": "0.11 eV, 7% of their mean size (0.08 eV without RPBE)"}, "clean": {"rev-vdW-DF2": 1.0, "r²SCAN+rVV10": 1.11, "optB88-vdW": 1.05, "RPBE": 0.97}}, "top_above_the_products_eV": {"covered": {"rev-vdW-DF2": 1.09, "r²SCAN+rVV10": 1.22, "optB88-vdW": 1.09, "RPBE": 1.05, "range": "0.17 eV, 15% of their mean size (0.13 eV without RPBE)"}, "clean": {"rev-vdW-DF2": 1.29, "r²SCAN+rVV10": 1.4, "optB88-vdW": 1.3, "RPBE": 1.27}}, "reaction_energy_eV": {"covered": {"rev-vdW-DF2": 0.35, "r²SCAN+rVV10": 0.3, "optB88-vdW": 0.43, "RPBE": 0.5, "range": "0.20 eV, 51% of their mean size (0.13 eV without RPBE)", "signs": "agree"}, "clean": {"rev-vdW-DF2": -0.29, "r²SCAN+rVV10": -0.29, "optB88-vdW": -0.25, "RPBE": -0.3}}, "rise_of_the_top_from_the_clean_face_eV": {"rev-vdW-DF2": 1.22, "r²SCAN+rVV10": 1.19, "optB88-vdW": 1.25, "RPBE": 1.32, "range": "0.13 eV, 10% of their mean size (0.06 eV without RPBE)", "signs": "agree"}, "rates": {"about": "By transition-state theory, at kT/h over the highest in free energy of the top and the two sides, with no tunnelling, diffusion or count of equivalent paths. Where two fragments meet, a constant is per site, and is to be multiplied by both coverages. The adsorbate's atoms vibrate harmonically on a rigid slab, with imaginary modes and those under 50 cm⁻¹ raised to that, which understates the entropy of what is loosely bound. They leave out the layer's own vibrations and the entropy of its arrangements.", "°C": [200, 300, 400], "forward": {"rev-vdW-DF2_zero_point_change_to_the_top_eV": -0.2, "rev-vdW-DF2_prefactor_over_the_top_at_300_°C_per_s": "7.6e+12", "log10_rate_constant_per_s": {"rev-vdW-DF2": [-0.4, 1.9, 3.6], "r²SCAN+rVV10": [-1.2, 1.3, 3.1], "optB88-vdW": [-1.3, 1.2, 3.0], "RPBE": [-1.6, 1.0, 2.8], "range": [1.2, 0.9, 0.8], "range_without_RPBE": [0.9, 0.7, 0.6]}}, "backward": {"rev-vdW-DF2_zero_point_change_to_the_top_eV": -0.09, "rev-vdW-DF2_prefactor_over_the_top_at_300_°C_per_s": "2.2e+13", "log10_rate_constant_per_s": {"rev-vdW-DF2": [2.5, 4.5, 5.9], "r²SCAN+rVV10": [1.2, 3.4, 4.9], "optB88-vdW": [2.5, 4.5, 5.9], "RPBE": [3.0, 4.9, 6.2], "range": [1.8, 1.5, 1.3], "range_without_RPBE": [1.3, 1.1, 1.0]}}}, "in_rev-vdW-DF2": {"apart": {"OH*": "O to 2 Rh", "H*": "H to 3 Rh", "O*": "O to 3 Rh"}, "along_the_path": {"before": {"eV_against_the_top_on_the_structures_mesh": -1.3, "parting_O1–H2_Å": 0.98, "bonded": "O to 2 Rh"}, "top": {"eV_against_the_top_on_the_structures_mesh": 0.0, "parting_O1–H2_Å": 1.4, "bonded": "O to 3 Rh; H to 1 Rh"}, "after": {"eV_against_the_top_on_the_structures_mesh": -0.93, "parting_O1–H2_Å": 2.69, "bonded": "O to 3 Rh; H to 3 Rh"}}, "at_the_top": {"bonds_to_the_slab_Å": {"O1–Rh(s)": [2.02, 2.04, 2.28], "H2–Rh(s)": [1.8]}, "bader_charge_e": -0.51, "bader_charges_e": {"O1": -0.73, "H2": 0.22}, "work_function_eV": {"the_layer_alone": 6.42, "with_it": 6.46}, "wavenumbers_cm-1": "1289i 204 384 483 536 1074", "to_the_nearest_spectators_Å": ["O1–O(l) 2.78", "O1–O(l) 2.81", "H2–O(l) 2.83"], "structure_Å": "O1 0.00 0.00 1.33; H2 -1.20 -0.71 1.26; Rh(s) 0.27 -1.45 -0.08; Rh(s) -1.08 0.99 -0.06; Rh(s) 1.62 0.90 0.01; Rh(s) -2.34 -1.30 -0.01; O(l) 1.61 -2.27 1.18; O(l) -1.09 2.58 1.17; O(l) -3.69 -2.05 1.21"}}, "run_times": ["a search for a fragment's layers with the learned potential PET-MAD (84 atoms): 712 s on 16 vCPUs (AMD EPYC).", "anneals by molecular dynamics, and relaxations with a learned potential, and not DFT (72 atoms): 113 s on one shared H100.", "relaxations with a learned potential, and not DFT (72 atoms): 1 s on one shared H100.", "rev-vdW-DF2 relaxation of a slab in our DFT code, 5 runs (72 atoms): 29 to 58 s each on 16 vCPUs (AMD EPYC, Intel Xeon).", "rev-vdW-DF2 single point on a slab in our DFT code, with a search for lower electronic states, 3 runs (72 to 74 atoms): 22 to 736 s each on 16 vCPUs (AMD EPYC, Intel Xeon).", "a search for a fragment's poses with the learned potential PET-MAD (66 atoms): 67 s on 16 vCPUs (AMD EPYC).", "a search for a step's saddles with the learned potential PET-MAD, 2 runs (66 to 74 atoms): 417 to 539 s each on 16 vCPUs (AMD EPYC).", "a search for a fragment's poses among spectators with the learned potential PET-MAD (74 atoms): 74 s on 16 vCPUs (AMD EPYC).", "rev-vdW-DF2 search for a saddle and its ends in our DFT code, with the learned potential PET-MAD choosing the steps (74 atoms): 639 s on 16 vCPUs (AMD EPYC).", "r²SCAN+rVV10 single point on a slab in our DFT code, with a search for lower electronic states, 2 runs (72 to 74 atoms): 107 to 112 s each on 16 vCPUs (AMD EPYC).", "optB88-vdW single point on a slab in our DFT code, with a search for lower electronic states, 2 runs (72 to 74 atoms): 33 to 44 s each on 16 vCPUs (AMD EPYC).", "RPBE single point on a slab in our DFT code, with a search for lower electronic states, 2 runs (72 to 74 atoms): 30 to 34 s each on 16 vCPUs (AMD EPYC).", "rev-vdW-DF2 force constants of an adsorbate by finite differences in our DFT code (74 atoms): 136 s on 16 vCPUs (AMD EPYC)."]}